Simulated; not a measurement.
{"material": "amorphous C₅₄H₂₆Si₂₀ at 1.998 g/cm³", "nominal_atomic_percent": {"C": 54.0, "H": 26.0, "Si": 20.0}, "how_its_cells_were_made": "Learned potentials (NEPs) cooled 6 melts of about 123 atoms (starting temperature 3700 to 4000 K) at 8 to 35 K/ps, at the stated density. Of several coolings of each, the amorphous one of lowest energy was annealed by the learned potential PET-MAD. The amorphous ones were 5 from NEP89 and 1 from the NEP fitted to PBEsol. VASP, in r²SCAN+rVV10 without spin, then relaxed each glass's atoms at 0 K. Springs hindered gas molecules from forming while it was hot. The density is an input. So fast a quench leaves far more dangling bonds than a real film has, and the composition may really crystallise or unmix.", "cell": "Number 3 of 6. One cell's values scatter about the glass's.", "atoms_in_the_cell": {"C": 67, "H": 32, "Si": 25}, "structure": {"method": "A learned potential's quench, last relaxed in r²SCAN+rVV10 by our DFT code.", "cubic_cell_side_angstrom": 10.855, "positions_angstrom": {"C": [[7.36, 6.54, 0.64], [4.32, 1.01, 10.67], [10.2, 6.03, 6.14], [2.1, 10.22, 0.36], [10.04, 2.47, 2.95], [7.24, 10.11, 4.99], [6.62, 8.68, 1.83], [4.33, 4.56, 10.08], [2.17, 5.6, 9.38], [3.77, 6.96, 10.53], [0.17, 4.29, 4.49], [9.67, 6.62, 10.69], [6.99, 7.85, 8.2], [5.22, 1.8, 2.39], [9.88, 7.96, 0.3], [9.55, 9.13, 8.17], [8.15, 7.12, 7.78], [1.17, 8.98, 7.5], [10.74, 0.13, 1.12], [2.98, 3.62, 6.29], [1.57, 2.28, 10.31], [1.41, 7.65, 10.62], [3.08, 3.61, 3.68], [0.38, 8.52, 0.25], [0.77, 9.87, 0.6], [9.82, 2.87, 1.39], [8.63, 0.03, 9.72], [6.97, 2.39, 10.54], [7.11, 4.74, 7.97], [5.61, 7.4, 7.78], [8.63, 10.71, 4.81], [3.5, 5.76, 9.98], [5.02, 4.23, 0.36], [7.0, 2.6, 5.95], [0.7, 8.01, 6.48], [6.01, 9.97, 9.26], [10.04, 3.79, 3.71], [7.54, 7.9, 1.0], [7.19, 4.03, 2.3], [8.16, 5.69, 7.45], [9.18, 5.2, 6.67], [0.17, 5.67, 5.04], [7.12, 2.42, 4.62], [3.13, 9.32, 0.03], [1.12, 6.38, 10.02], [1.72, 6.49, 3.19], [1.08, 6.61, 4.54], [9.37, 7.83, 7.61], [6.19, 10.33, 4.18], [5.81, 9.69, 1.44], [1.85, 4.82, 8.3], [8.44, 5.99, 10.84], [10.39, 7.28, 6.76], [10.71, 5.88, 10.09], [7.92, 0.84, 1.98], [4.31, 3.91, 4.21], [8.48, 9.67, 8.88], [2.65, 3.72, 7.77], [4.28, 4.34, 5.69], [2.63, 3.24, 2.31], [8.74, 8.64, 0.81], [7.16, 9.09, 8.81], [0.04, 9.84, 8.09], [5.72, 0.27, 8.28], [2.79, 8.0, 10.67], [1.39, 7.72, 5.33], [2.3, 1.7, 2.25]], "H": [[0.87, 4.98, 7.86], [4.78, 7.18, 0.03], [6.93, 8.64, 2.88], [9.17, 4.15, 6.39], [1.73, 3.82, 2.08], [1.81, 3.32, 10.57], [3.35, 2.57, 6.19], [10.09, 3.93, 1.27], [5.99, 0.16, 7.24], [0.31, 10.06, 9.13], [3.35, 3.53, 1.54], [6.52, 5.24, 8.74], [9.0, 0.13, 5.81], [5.15, 6.66, 8.42], [5.66, 6.98, 6.77], [4.17, 5.43, 5.74], [4.93, 8.26, 7.75], [5.41, 6.16, 2.46], [9.09, 6.09, 2.62], [4.16, 8.34, 3.8], [9.34, 9.96, 4.45], [1.98, 9.6, 7.1], [1.11, 5.89, 2.51], [10.48, 4.89, 9.71], [2.2, 8.37, 5.03], [7.75, 2.14, 6.61], [2.72, 6.04, 3.23], [8.4, 4.95, 10.5], [7.85, 5.43, 4.53], [7.15, 9.47, 5.88], [1.62, 8.39, 8.31], [1.83, 7.48, 2.75]], "Si": [[0.56, 1.12, 2.82], [8.53, 4.91, 3.32], [9.49, 1.57, 8.97], [7.72, 3.18, 9.01], [2.61, 1.12, 0.5], [7.97, 2.6, 1.26], [0.18, 0.8, 7.34], [3.72, 0.99, 3.26], [1.2, 0.97, 5.13], [6.98, 0.8, 9.59], [8.52, 1.38, 3.68], [8.93, 10.54, 0.85], [4.88, 10.06, 10.76], [10.74, 1.83, 0.1], [1.95, 1.96, 8.47], [6.12, 5.33, 1.44], [5.3, 2.37, 0.58], [6.24, 0.27, 2.51], [5.82, 3.82, 6.83], [4.15, 1.18, 8.78], [4.38, 9.78, 4.17], [1.72, 3.32, 4.94], [5.91, 3.17, 3.42], [4.3, 3.44, 8.59], [3.49, 0.47, 5.61]]}}, "density": {"method": "It's an input.", "g_per_cm3": 2.0}, "pressure": {"method": "The static pressure at that density, in r²SCAN+rVV10 by our DFT code.", "known_error": "It was within 1.5 GPa of VASP's in 19 films. It depends on the quench, and isn't a prediction of a deposited film's stress.", "gpa": 0.0}, "thermal_conductivity": {"method": "Calculated by the harmonic theory of Allen and Feldman, in r²SCAN+rVV10 without spin, by our plane-wave PAW DFT code. That relaxed the cell's atoms again at its volume, to 0.003 eV/Å, and found its force constants by perturbation theory, at 500 eV and the k-point (¼, ¼, ¼). They were interpolated to 4×4×4 wavevectors. The long-ranged forces of the Born charges are left out in this cell, where the filled and empty levels at that k-point, which may be a defect's, lie within 0.5 eV, and the levels there are smeared by 0.05 eV. A mode's diffusivity sums its couplings to the others by the heat flux, and we gave that sum's delta function a Gaussian's standard deviation of 2 meV, which is four spacings of the lower half of the modes. The modes have Bose–Einstein statistics, and the structure is frozen at every temperature. Anharmonicity, the long free paths of sound waves, any electrons' heat and a film's interfaces are left out.", "known_error": "It failed its check, and can read far too low. For 17 films of silicon nitride, silicon and carbon at room temperature, it gave a median 0.7 of the measured value, and 0.4 to 1.0 for eight in ten. It told them apart no better than one constant does. Hydrogenated silicon came out at a third of the measured value, and a bulk diamond-like carbon at under a tenth. Three carbon films read 0.8 to 1.5 at room temperature, and 0.4 to 0.9 at 100 K.", "at_300_k_w_per_m_k": 0.738, "along_x_y_and_z_at_300_k_w_per_m_k": [0.901, 0.743, 0.569], "by_temperature_w_per_m_k": {"100 K": 0.317, "150 K": 0.478, "200 K": 0.596, "250 K": 0.678, "300 K": 0.738, "400 K": 0.813, "500 K": 0.856, "600 K": 0.883}}, "run_times": ["r²SCAN+rVV10 relaxation, perturbation theory and Allen–Feldman sums in our DFT code (124 atoms): 544 s on 16 vCPUs (AMD EPYC)."]}